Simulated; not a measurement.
{"capacitor": "A film of tetragonal (P4mm) PbTiO₃ (001), 17 cation planes thick, ending in TiO₂, at the polar bulk's lattice, on SrO-ended SrRuO₃(001) and under SrO-ended SrVO₃(001)", "model": "It's a periodic stack at 0 K, which starts as one domain with abrupt, coherent interfaces, though the search may move their outermost anions. The two electrodes' slabs touch across the cell's boundary, which shorts the capacitor. The cell's area is 15.0 Å², each plane has 1 of the film's cations, and the electrodes are strained onto it. All but three planes at each face of the film move sideways as one, so in its middle the octahedra can't tilt, nor the film polarise in its plane. Each electrode is centred on the fourfold axis of a simple perovskite's cell, and the stack is held to whatever symmetry it has.", "method": "Plane-wave PAW DFT in VASP 6.6.1 at 520 eV, with 6 irreducible k-points, Gaussian smearing of 0.15 eV and no spin. For each face the learned potential PET-MAD proposed structures, from the registries that keep a simple perovskite's fourfold axis, at one orientation of the electrode. PET-MAD alone chose the two electrodes' registry on each other. The whole stack's atoms and its third cell vector were then relaxed in r²SCAN+rVV10, with PET-MAD proposing the steps. Every other method is a single point on that structure. A barrier is the distance from the Fermi level to the film's band edge, extrapolated to its outermost cations along the straight line of the electrostatic potential at its middle's atoms, whose slope is the field. In a polar (001) fluorite that line is fitted with a tail from each face, which falls to 31% a plane, so its field is the one that the middle would have without the faces' distortions. r²SCAN+rVV10's edges are those of a crystal that repeats the film's middle, on a Γ-centred mesh and without spin–orbit coupling. Each other method's edges are those, moved by its difference from r²SCAN+rVV10 in the bulk. r²SCAN+rVV10, PBEsol, LDA and RPBE, whose gaps are too small, are each self-consistent in the whole stack. The values with HSE06's edges keep r²SCAN+rVV10's potential and Fermi level in the stack. HSE06's shift of the bulk's edges is calculated with the PAW file Pb_d, and everything else with Pb_d_GW. The polarisation is the Berry phase of the crystal that repeats the middle, and the displacement field adds the electrons' response to the film's field, by PBEsol's optical permittivity. A layer's offset is null where it lacks a fifth or more of the bulk's anions. A contact is a pair within 1.2 times the sum of its covalent radii, and isn't a bond where anions lie between two metals.", "known_errors": "These ideal interfaces miss our marks against measured ones, which are rough, oxidised and full of defects. Our 52 barriers with HSE06's edges are a mean of 0.6 eV (28%) off, counting three that we couldn't calculate as wholly wrong, and their changes between electrodes 0.47 eV (94%), with 71% of signs right. In GaN the Fermi level always came out too near the valence band, by up to 1.2 eV. In our own tests, HSE06 in the whole stack differed from its edges alone by a mean of 0.15 eV, and by up to 0.7 (25%). An electrode twice as thick moved two stacks' barriers by up to 0.07 eV (3%), and Quantum ESPRESSO matched VASP's PBEsol barriers to a mean of 0.01 eV (under 1%). The barriers' changes on switching also miss our mark. Eight are a mean of 0.7 eV (130%) from measured ones, which is worse than guessing no change. SrRuO₃'s screening length on BaTiO₃ is 2.1 and 3.4 times two measured ones. An electrode twice as thick moved two stacks' changes by 0.05 eV (14 and 10%). Faces of nearly the same energy can have very different barriers, and the search can miss a lower one. Between HfO₂, Hf₀.₅Zr₀.₅O₂ and ZrO₂ on one electrode, beyond the usual shift between those films, 30% of the barriers differed by over 0.25 eV (14% of their mean), and the worst by 2.5 eV, which can reverse the change on switching. So such a difference may come from the face that was found, and not from the film or electrode.", "numerical_checks": {"polarised_upwards": "The relaxation took 18 DFT points, and left a largest force of 0.020 eV/Å. A single point with spin ended with moments of up to 1.37 µB, on Ru, and an energy 0.752 eV a cell lower. A finer k-mesh moves PBEsol's barriers by up to 0.081 eV (4.8% of its gap), and the voltage across the film from 1.055 to 1.048 V (by 1%). Spin moves r²SCAN+rVV10's barriers by up to 0.059 eV (2.9% of its gap), and the voltage across the film from 1.265 to 1.342 V (by 6%).", "polarised_downwards": "The relaxation took 13 DFT points, and left a largest force of 0.011 eV/Å. A single point with spin ended with moments of up to 1.37 µB, on Ru, and an energy 0.754 eV a cell lower. A finer k-mesh moves PBEsol's barriers by up to 0.082 eV (4.9% of its gap), and the voltage across the film from 1.060 to 1.052 V (by 1%). Spin moves r²SCAN+rVV10's barriers by up to 0.053 eV (2.6% of its gap), and the voltage across the film from 1.269 to 1.338 V (by 5%)."}, "doubts": ["Some of these results are doubtful; see the notes after them."], "the_film's_bulk": {"lattice": "stress-free", "atoms_in_its_cell": 5, "that_cell's_r²SCAN+rVV10_edges_A": [3.879, 3.879, 4.179], "angles_deg": [90.0, 90.0, 90.0], "gaps_eV": {"r²SCAN+rVV10": 2.04, "PBEsol": 1.7, "LDA": 1.64, "RPBE": 1.78, "TASK": 2.55, "HSE06": 2.94}, "the_polar_phase's_r²SCAN+rVV10_polarisation_across_the_film_uC_per_cm2": 91.8, "its_PBEsol_optical_permittivity": 6.77}, "the_bottom_electrode": {"crystal": "cubic perovskite SrRuO₃", "face": "SrO-ended SrRuO₃(001)", "r²SCAN+rVV10_bulk_a_b_c_A": [3.919, 3.919, 3.919], "principal_strains_to_fit_the_film_percent": [-1.0, -1.0], "atomic_planes": 7, "atoms_in_its_first_plane": {"Sr": 1, "O": 1}}, "the_top_electrode": {"crystal": "cubic perovskite SrVO₃", "face": "SrO-ended SrVO₃(001)", "r²SCAN+rVV10_bulk_a_b_c_A": [3.82, 3.82, 3.82], "principal_strains_to_fit_the_film_percent": [1.5, 1.5], "atomic_planes": 7, "atoms_in_its_first_plane": {"Sr": 1, "O": 1}}, "polarised_upwards": {"outcome": "Its polarisation reversed.", "between_the_outermost_cation_planes_A": 32.29, "barriers_at_the_bottom_and_top_eV": {"HSE06's edges on r²SCAN+rVV10's line-up": {"for_electrons": [1.54], "for_holes": [1.32]}, "r²SCAN+rVV10": {"for_electrons": [-0.25, 1.01], "for_holes": [2.21, 0.95]}, "PBEsol": {"for_electrons": [-0.26, 0.79], "for_holes": [1.87, 0.82]}, "LDA": {"for_electrons": [-0.26, 0.77], "for_holes": [1.82, 0.79]}, "RPBE": {"for_electrons": [-0.25, 0.85], "for_holes": [1.95, 0.85]}, "PBEsol_on_a_finer_k-mesh": {"for_electrons": [-0.18, 0.87], "for_holes": [1.79, 0.75]}, "r²SCAN+rVV10_with_spin": {"for_electrons": [1.07], "for_holes": [2.23, 0.89]}}, "r²SCAN+rVV10_in_the_middle": {"upward_polarisation_of_its_structure_at_no_field_uC_per_cm2": -61.3, "upward_displacement_field_uC_per_cm2": -59.0, "strain_across_the_film_percent": -3.3}, "r²SCAN+rVV10_cation_planes_from_the_bottom": {"height_A": [0.0, 1.93, 4.03, 5.98, 8.08, 10.02, 12.12, 14.07, 16.16, 18.1, 20.2, 22.14, 24.24, 26.17, 28.27, 30.21, 32.29], "cations'_offset_above_their_layer's_anions_A": [-0.18, -0.27, -0.22, -0.27, -0.22, -0.27, -0.22, -0.27, -0.22, -0.27, -0.22, -0.27, -0.22, -0.27, -0.22, -0.26, -0.26], "that_offset_in_the_bulk_A": [0.34, 0.47, 0.34, 0.47, 0.34, 0.47, 0.34, 0.47, 0.34, 0.47, 0.34, 0.47, 0.34, 0.47, 0.34, 0.47, 0.34], "states_at_the_Fermi_level_per_eV_and_cation": [0.16, 0.0033, 0.16, 0.0011, 0.0079, 0.00014, 7.3e-05, 1.5e-05, 2e-06, 1.8e-06, 2.4e-07, 3.3e-07, 1.2e-06, 2.6e-06, 2.7e-05, 5.6e-05, 0.001], "cations'_mean_Bader_charge_e": [2.28, 1.43, 2.31, 1.44, 2.31, 1.44, 2.31, 1.44, 2.31, 1.44, 2.31, 1.44, 2.31, 1.44, 2.31, 1.43, 2.3]}, "r²SCAN+rVV10_interfaces": {"bottom": {"outermost_cations_to_the_electrode's_first_plane_A": 1.94, "that_plane's_buckling_A": 0.26, "outermost_non-metals'_heights_beyond_those_cations_A": {"O": [-0.18, -0.18]}, "contacts_from_the_film_to_the_electrode": [{"pair": "Ti–O", "per_nm2": 6.6, "shortest_and_mean_A": [1.81, 1.81]}, {"pair": "O–Sr", "per_nm2": 26.6, "shortest_and_mean_A": [2.96, 2.96]}, {"pair": "Ti–Sr", "per_nm2": 26.6, "shortest_and_mean_A": [3.43, 3.43]}, {"pair": "Pb–Sr", "per_nm2": 6.6, "shortest_and_mean_A": [4.0, 4.0]}], "the_film_is_reconstructed_here": "Its atoms under the outermost cations lie up to 0.6 Å from the bulk's sites.", "Bader_charge_of_the_electrode's_nearer_half_e_per_nm2": -0.19, "outermost_non-metals'_mean_Bader_charges_e": {"O": -1.29}, "search": "Of 2 structures relaxed on PET-MAD, no other was distinct and low enough to try in DFT."}, "top": {"outermost_cations_to_the_electrode's_first_plane_A": 2.09, "that_plane's_buckling_A": 0.23, "outermost_non-metals'_heights_beyond_those_cations_A": {"O": [0.26, 0.26]}, "contacts_from_the_film_to_the_electrode": [{"pair": "Ti–O", "per_nm2": 6.6, "shortest_and_mean_A": [2.2, 2.2]}, {"pair": "O–Sr", "per_nm2": 26.6, "shortest_and_mean_A": [2.59, 2.59]}, {"pair": "Ti–Sr", "per_nm2": 26.6, "shortest_and_mean_A": [3.38, 3.38]}, {"pair": "Pb–Sr", "per_nm2": 6.6, "shortest_and_mean_A": [4.05, 4.05]}], "Bader_charge_of_the_electrode's_nearer_half_e_per_nm2": 2.72, "outermost_non-metals'_mean_Bader_charges_e": {"O": -1.29}, "search": "Of 2 structures relaxed on PET-MAD, no other was distinct and low enough to try in DFT."}}, "r²SCAN+rVV10_structure": {"formula": "Ti9O46Pb8Sr8V3Ru3", "cell_A": [[3.879, 0.0, 0.0], [0.0, 3.879, 0.0], [1.939, 1.939, 62.018]], "atoms_x_y_z_A": "O 1.94 1.94 -14.00; Sr 0.00 0.00 -13.72; Ru 1.94 1.94 -11.97; O 0.00 1.94 -11.94; O 1.94 0.00 -11.94; O 1.94 1.94 -9.91; Sr 0.00 0.00 -9.90; Ru 1.94 1.94 -7.91; O 0.00 1.94 -7.88; O 1.94 0.00 -7.88; Sr 0.00 0.00 -5.94; O 1.94 1.94 -5.87; Ru 1.94 1.94 -3.89; O 0.00 1.94 -3.79; O 1.94 0.00 -3.79; Sr 0.00 0.00 -2.06; O 1.94 1.94 -1.81; Ti 1.94 1.94 0.00; O 1.94 0.00 0.18; O 0.00 1.94 0.18; Pb 0.00 0.00 1.93; O 1.94 1.94 2.20; Ti 1.94 1.94 4.03; O 1.94 0.00 4.25; O 0.00 1.94 4.25; Pb 0.00 0.00 5.98; O 1.94 1.94 6.25; Ti 1.94 1.94 8.08; O 1.94 0.00 8.30; O 0.00 1.94 8.30; Pb 0.00 0.00 10.02; O 1.94 1.94 10.30; Ti 1.94 1.94 12.12; O 1.94 0.00 12.35; O 0.00 1.94 12.35; Pb 0.00 0.00 14.07; O 1.94 1.94 14.34; Ti 1.94 1.94 16.16; O 1.94 0.00 16.39; O 0.00 1.94 16.39; Pb 0.00 0.00 18.10; O 1.94 1.94 18.37; Ti 1.94 1.94 20.20; O 1.94 0.00 20.42; O 0.00 1.94 20.42; Pb 0.00 0.00 22.14; O 1.94 1.94 22.41; Ti 1.94 1.94 24.24; O 1.94 0.00 24.46; O 0.00 1.94 24.46; Pb 0.00 0.00 26.17; O 1.94 1.94 26.44; Ti 1.94 1.94 28.27; O 1.94 0.00 28.49; O 0.00 1.94 28.49; Pb 0.00 0.00 30.21; O 1.94 1.94 30.47; Ti 1.94 1.94 32.29; O 1.94 0.00 32.55; O 0.00 1.94 32.55; Sr 0.00 0.00 34.26; O 1.94 1.94 34.49; V 1.94 1.94 36.25; O 0.00 1.94 36.33; O 1.94 0.00 36.33; Sr 0.00 0.00 38.14; O 1.94 1.94 38.19; V 1.94 1.94 40.07; O 0.00 1.94 40.08; O 1.94 0.00 40.08; Sr 0.00 0.00 41.94; O 1.94 1.94 41.98; O 0.00 1.94 43.85; O 1.94 0.00 43.85; V 1.94 1.94 43.87; Sr 0.00 0.00 45.62; O 1.94 1.94 45.77"}}, "polarised_downwards": {"outcome": "It stays polar, with 68% of the bulk's polarisation across its middle.", "between_the_outermost_cation_planes_A": 32.3, "barriers_at_the_bottom_and_top_eV": {"HSE06's edges on r²SCAN+rVV10's line-up": {"for_electrons": [1.5], "for_holes": [1.35]}, "r²SCAN+rVV10": {"for_electrons": [-0.29, 0.98], "for_holes": [2.25, 0.98]}, "PBEsol": {"for_electrons": [-0.29, 0.77], "for_holes": [1.9, 0.84]}, "LDA": {"for_electrons": [-0.3, 0.74], "for_holes": [1.85, 0.82]}, "RPBE": {"for_electrons": [-0.29, 0.82], "for_holes": [1.98, 0.88]}, "PBEsol_on_a_finer_k-mesh": {"for_electrons": [-0.21, 0.84], "for_holes": [1.82, 0.77]}, "r²SCAN+rVV10_with_spin": {"for_electrons": [-0.31, 1.03], "for_holes": [2.26, 0.92]}}, "r²SCAN+rVV10_in_the_middle": {"upward_polarisation_of_its_structure_at_no_field_uC_per_cm2": -62.2, "upward_displacement_field_uC_per_cm2": -59.9, "strain_across_the_film_percent": -3.3}, "r²SCAN+rVV10_cation_planes_from_the_bottom": {"height_A": [0.0, 1.93, 4.03, 5.96, 8.07, 10.01, 12.11, 14.05, 16.15, 18.08, 20.18, 22.12, 24.22, 26.17, 28.27, 30.22, 32.3], "cations'_offset_above_their_layer's_anions_A": [-0.18, -0.27, -0.22, -0.28, -0.23, -0.27, -0.22, -0.27, -0.22, -0.27, -0.23, -0.27, -0.23, -0.27, -0.23, -0.26, -0.27], "that_offset_in_the_bulk_A": [-0.34, -0.47, -0.34, -0.47, -0.34, -0.47, -0.34, -0.47, -0.34, -0.47, -0.34, -0.47, -0.34, -0.47, -0.34, -0.47, -0.34], "states_at_the_Fermi_level_per_eV_and_cation": [0.17, 0.0036, 0.21, 0.0015, 0.019, 0.00024, 0.0002, 2.6e-05, 4e-06, 3.1e-06, 3.3e-07, 4.6e-07, 1e-06, 2.4e-06, 2.3e-05, 5.2e-05, 0.00091], "cations'_mean_Bader_charge_e": [2.28, 1.43, 2.31, 1.43, 2.31, 1.44, 2.31, 1.44, 2.31, 1.44, 2.31, 1.44, 2.31, 1.44, 2.31, 1.43, 2.3]}, "r²SCAN+rVV10_interfaces": {"bottom": {"outermost_cations_to_the_electrode's_first_plane_A": 1.94, "that_plane's_buckling_A": 0.26, "outermost_non-metals'_heights_beyond_those_cations_A": {"O": [-0.18, -0.18]}, "contacts_from_the_film_to_the_electrode": [{"pair": "Ti–O", "per_nm2": 6.6, "shortest_and_mean_A": [1.81, 1.81]}, {"pair": "O–Sr", "per_nm2": 26.6, "shortest_and_mean_A": [2.96, 2.96]}, {"pair": "Ti–Sr", "per_nm2": 26.6, "shortest_and_mean_A": [3.43, 3.43]}, {"pair": "Pb–Sr", "per_nm2": 6.6, "shortest_and_mean_A": [3.99, 3.99]}], "Bader_charge_of_the_electrode's_nearer_half_e_per_nm2": -0.18, "outermost_non-metals'_mean_Bader_charges_e": {"O": -1.29}, "search": "Of 2 structures relaxed on PET-MAD, no other was distinct and low enough to try in DFT."}, "top": {"outermost_cations_to_the_electrode's_first_plane_A": 2.11, "that_plane's_buckling_A": 0.24, "outermost_non-metals'_heights_beyond_those_cations_A": {"O": [0.27, 0.27]}, "contacts_from_the_film_to_the_electrode": [{"pair": "Ti–O", "per_nm2": 6.6, "shortest_and_mean_A": [2.23, 2.23]}, {"pair": "O–Sr", "per_nm2": 26.6, "shortest_and_mean_A": [2.59, 2.59]}, {"pair": "Ti–Sr", "per_nm2": 26.6, "shortest_and_mean_A": [3.38, 3.38]}, {"pair": "Pb–Sr", "per_nm2": 6.6, "shortest_and_mean_A": [4.07, 4.07]}], "Bader_charge_of_the_electrode's_nearer_half_e_per_nm2": 2.74, "outermost_non-metals'_mean_Bader_charges_e": {"O": -1.29}, "search": "Of 2 structures relaxed on PET-MAD, no other was distinct and low enough to try in DFT."}}, "r²SCAN+rVV10_structure": {"formula": "Ti9O46Pb8Sr8Ru3V3", "cell_A": [[3.879, 0.0, 0.0], [0.0, 3.879, 0.0], [1.939, 1.939, 62.051]], "atoms_x_y_z_A": "O 1.94 1.94 -14.00; Sr 0.00 0.00 -13.71; Ru 1.94 1.94 -11.96; O 0.00 1.94 -11.93; O 1.94 0.00 -11.93; O 1.94 1.94 -9.90; Sr 0.00 0.00 -9.89; Ru 1.94 1.94 -7.90; O 0.00 1.94 -7.88; O 1.94 0.00 -7.88; Sr 0.00 0.00 -5.94; O 1.94 1.94 -5.86; Ru 1.94 1.94 -3.89; O 0.00 1.94 -3.79; O 1.94 0.00 -3.79; Sr 0.00 0.00 -2.06; O 1.94 1.94 -1.81; Ti 1.94 1.94 0.00; O 1.94 0.00 0.18; O 0.00 1.94 0.18; Pb 0.00 0.00 1.93; O 1.94 1.94 2.20; Ti 1.94 1.94 4.03; O 1.94 0.00 4.25; O 0.00 1.94 4.25; Pb 0.00 0.00 5.96; O 1.94 1.94 6.24; Ti 1.94 1.94 8.07; O 1.94 0.00 8.29; O 0.00 1.94 8.29; Pb 0.00 0.00 10.01; O 1.94 1.94 10.28; Ti 1.94 1.94 12.11; O 1.94 0.00 12.33; O 0.00 1.94 12.33; Pb 0.00 0.00 14.05; O 1.94 1.94 14.32; Ti 1.94 1.94 16.15; O 1.94 0.00 16.37; O 0.00 1.94 16.37; Pb 0.00 0.00 18.08; O 1.94 1.94 18.36; Ti 1.94 1.94 20.18; O 1.94 0.00 20.41; O 0.00 1.94 20.41; Pb 0.00 0.00 22.12; O 1.94 1.94 22.40; Ti 1.94 1.94 24.22; O 1.94 0.00 24.45; O 0.00 1.94 24.45; Pb 0.00 0.00 26.17; O 1.94 1.94 26.44; Ti 1.94 1.94 28.27; O 1.94 0.00 28.50; O 0.00 1.94 28.50; Pb 0.00 0.00 30.22; O 1.94 1.94 30.49; Ti 1.94 1.94 32.30; O 1.94 0.00 32.57; O 0.00 1.94 32.57; Sr 0.00 0.00 34.29; O 1.94 1.94 34.53; V 1.94 1.94 36.29; O 0.00 1.94 36.37; O 1.94 0.00 36.37; Sr 0.00 0.00 38.18; O 1.94 1.94 38.23; V 1.94 1.94 40.11; O 0.00 1.94 40.13; O 1.94 0.00 40.13; Sr 0.00 0.00 41.99; O 1.94 1.94 42.03; O 0.00 1.94 43.89; O 1.94 0.00 43.89; V 1.94 1.94 43.91; Sr 0.00 0.00 45.67; O 1.94 1.94 45.81"}}, "notes_on_the_results": {"doubts": ["With the film polarised upwards, it didn't keep its starting state throughout. Its polarisation reversed.", "With the film polarised upwards, in r²SCAN+rVV10 a band edge at a face is past the Fermi level, so carriers have spilled into the film. ", "With the film polarised downwards, in r²SCAN+rVV10 a band edge at a face is past the Fermi level, so carriers have spilled into the film. "]}, "run_times": ["r²SCAN+rVV10 relaxation of the film's bulk crystal in VASP (5 atoms): 538 s on 32 vCPUs (AMD EPYC).", "r²SCAN+rVV10, PBEsol, LDA, RPBE, TASK band edges of the film's bulk crystal in VASP (5 atoms): 48 s on 32 vCPUs (AMD EPYC).", "r²SCAN+rVV10, HSE06 band edges of the film's bulk crystal in VASP (5 atoms): 689 s on 32 vCPUs (AMD EPYC).", "r²SCAN+rVV10 Berry phases and PBEsol optical permittivity of the film's bulk crystal in VASP (5 atoms): 880 s on 32 vCPUs (AMD EPYC).", "r²SCAN+rVV10 relaxation of an electrode's bulk crystal in VASP, 2 runs (5 atoms): 482 to 609 s each on 16 vCPUs (AMD EPYC).", "search for an interface's structure with the learned potential PET-MAD, 4 runs (35 atoms): 35 to 52 s each on 8 vCPUs (AMD EPYC, Intel Xeon).", "search for the contact between two electrodes with the learned potential PET-MAD (34 atoms): 129 s on 32 vCPUs (AMD EPYC).", "first relaxation of a capacitor with the learned potential PET-MAD, 2 runs (77 atoms): 14 to 15 s each on 8 vCPUs (AMD EPYC).", "r²SCAN+rVV10 relaxation of a capacitor in VASP, with steps from PET-MAD, 5 runs (77 atoms): 2,385 to 5,739 s each on 32 vCPUs (AMD EPYC, Intel Xeon).", "r²SCAN+rVV10 single point of a capacitor in VASP, with Bader charges by critic2, 2 runs (77 atoms): 848 to 1,134 s each on 32 vCPUs (AMD EPYC).", "PBEsol, LDA, RPBE single points of a capacitor in VASP, 2 runs (77 atoms): 709 to 856 s each on 32 vCPUs (AMD EPYC, Intel Xeon).", "PBEsol single point of a capacitor in VASP, 2 runs (77 atoms): 1,105 to 1,191 s each on 32 vCPUs (AMD EPYC, Intel Xeon).", "r²SCAN+rVV10 single point of a capacitor with spin in VASP, 2 runs (77 atoms): 2,326 to 2,462 s each on 32 vCPUs (AMD EPYC, Intel Xeon).", "single points of a capacitor in VASP, with no result, 2 runs: 993 to 1,020 s each on 32 vCPUs (AMD EPYC, Intel Xeon).", "r²SCAN+rVV10 band edges and Berry phase of a crystal that repeats the film's middle in VASP, 2 runs (5 atoms): 99 to 157 s each on 32 vCPUs (AMD EPYC)."]}